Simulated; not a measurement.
{"formula": "Bi2Si3O9", "space_group": "P6_3/m", "property": "vacancy", "of": {"defect": "O vacancy", "site": ["O", "12i", 0.0787, 0.6632, 0.6086], "charge": 0}, "method": {"name": "r²SCAN supercell, relaxed in a fixed cell", "program": "dft", "known_error": "In 25 pure metals the vacancy's energy was 0.3 eV from the measured one on average and up to 1.1 eV off, and O's in twelve oxides 0.8 eV and up to 1.9; no alloy or metallic compound was checked, and of magnetic compounds only two oxides, whose O vacancies were 0.3 and 0.9 eV too high."}, "notes": ["It is in a supercell of 84 atoms that repeats every 11.7 Å.", "In the compound the chemical potential of O is at most its element's, and wherever it is lower, the vacancy costs less by as much.", "Only the neutral defect was calculated, though in a crystal with a gap a charged one may cost less.", "An element's sites are numbered in the order in which the structure lists them.", "The values leave out spin–orbit coupling.", "The remaining notes are on the crystal's structure and ground state.", "With spin–orbit coupling a gap in r²SCAN is usually too narrow, so it needn't be nearer the real one than the gap without."], "structure": {"cell": {"a": 6.844, "c": 9.51}, "sites": [["Bi", "4f", "1/3", "2/3", 0.0252], ["Si", "6h", 0.2793, 0.0653, 0.25], ["O", "6h", 0.0565, 0.8102, 0.25], ["O", "12i", 0.0787, 0.6632, 0.6086]], "relaxed_in": "r²SCAN", "starting_structure": "a calculated one from the Materials Project"}, "values": {"formation_energy_with_its_atom_put_in_its_element_eV": 4.84, "the_same_with_no_atom_moved_eV": 5.54, "element_as": "O₂ molecules", "change_of_net_moment_muB": 0.0}, "ground_state": {"method": "r²SCAN", "program": "dft", "energy_above_hull_meV_per_atom": 3, "magnetic_order": "none"}, "notes_on_the_results": {"notes": ["Of the sites that DFT relaxed, the cheapest is O2.", "Relaxing moves the nearest atom, Si, by 0.15 Å inwards. The distances that shorten by 0.4 Å or more, to under 3.6 Å, are 1 Bi–Si from 3.52 to 2.89 Å and 1 Bi–O from 3.99 to 3.57 Å.", "The crystal's gap in r²SCAN is 4.30 eV, and the vacancy leaves 2.0 electrons in it, about 0.7 eV above the valence band.", "A learned potential (PET-OMat) gave DFT its first guesses, and found no other low minimum by pushing the atoms around this vacancy. From the undistorted crystal, DFT reached the same energy. Also relaxed: O1, 0.95 eV higher (its largest move is Si's 0.26 Å and its shortest new contact is Si–Si at 2.49 Å).", "The remaining notes are on the crystal's structure and ground state.", "Without spin–orbit coupling, a wide gap in r²SCAN of an oxide of Bi is typically within about 10% of the measured edge of absorption."]}, "run_times": {"this_property": ["The learned potential PET-OMat, relaxations of a supercell with a vacancy (83 atoms, 2 defect positions): 1.7 min on 16 vCPUs (AMD EPYC).", "r²SCAN relaxation in a fixed cell, 4 runs (9 k-points): from 32 s (83 atoms, 7 steps) to 46 s (83 atoms, 6 steps) on 16 vCPUs (AMD EPYC), summing to 2.6 min.", "r²SCAN single point, 9 runs (83 atoms): from 22 s (9 k-points) to 74 s (9 k-points, spin-polarised) on 16 vCPUs (AMD EPYC), summing to 6.9 min.", "r²SCAN single point, 2 runs (28 atoms): 9 s (3×3×3 k-mesh) and 10 s (48 k-points) on 4 vCPUs (AMD EPYC).", "Together these used 3.0 vCPU-hours.", "Its runs, timed or not, include those on the perfect crystal, but not any shared ones behind its element's energy."]}}